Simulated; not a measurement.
{"formula": "Zn2SnO4", "space_group": "P4_122", "property": "a dopant's or impurity's charge states, levels and formation energy", "of": {"defect": "As on O's site", "site": ["O", "8d", 0.0103, 0.2554, 0.7561]}, "series": ["Guests on O's site in Zn2SnO4 (P4_122)", "As on O's site in different crystals"], "results": {"r²SCAN": {"method": {"name": "r²SCAN supercell at one k-point, searched from several starting structures in PBEsol, corrected for its size, and set against HSE06's band edges, with the energies of the states that are stable or nearly so from a larger supercell of 280 atoms", "program": "VASP 6.6.1 for the supercells and the alignment of the band edges, and our DFT code for the host's permittivities, gap in HSE06 and competing phases, with our own scripts for the search, the relaxations and the size correction", "known_error": "As it's run here, 23 levels of single acceptors were 0.20 eV from measured ones on average, or 48% of their mean depth, and mostly too deep. It gave no value for 1 more, which may be the harder ones. The tests of the method as it's run here weren't blind: the calculation, and our rules for which values count, were refined after results on those cases had been seen, though nothing was fitted to them. With earlier builds and no larger supercell, a blind test missed our pass mark on 15 acceptors, whose depths were 0.20 eV from measured ones on average (75% of the mean depth), and mostly too large. Formation energies were checked only for 8 interstitial 3d metals in Si, and were 0.43 eV (16%) from measured ones on average, and mostly too low.", "formation_energies": "They are VASP's, all lowered by 0.30 eV, which is our DFT code's difference from it on single points at a charge of +3, each with its own elements. That is because VASP's PAW files here are lighter. At a charge of −1 the shifted energy still lies about 0.18 eV below our DFT code's. The codes' difference can change with the guest's valence and bonds, so at another charge most of that shift may not apply."}, "values": {"host_band_gap_in_HSE06_eV": 3.27, "stable_charges": [5, 3, 2, 1, 0, -1], "further_charges_may_be_stable": true, "transition_levels": [{"charges": "+5/+3", "above_valence_band_eV": 1.59, "below_conduction_band_eV": 1.68}, {"charges": "+3/+2", "below_conduction_band_eV": 1.44}, {"charges": "+2/+1", "above_valence_band_eV": 2.05, "below_conduction_band_eV": 1.22}, {"charges": "+1/0", "above_valence_band_eV": 2.14, "below_conduction_band_eV": 1.13}, {"charges": "0/-1", "above_valence_band_eV": 2.98, "below_conduction_band_eV": 0.29}], "formation_energy_with_fermi_level_at_valence_band_top_eV": {"+7": -5.83, "+6": -5.21, "+5": -5.96, "+4": -3.96, "+3": -2.79, "+2": -0.96, "+1": 1.09, "0": 3.24, "-1": 6.22}, "formation_energy_with_fermi_level_in_mid_gap_eV": 2.12, "growth_for_these_energies": {"favours_the_defect": "most", "chemical_potentials_from_elements_at_0_K_eV": {"As": 0.0, "O": -2.62}, "in_equilibrium_with": ["the phases into which the crystal would decompose, in its place", "elemental As", "solid ZnSnAs₂ from the Materials Project", "solid ZnO from the Materials Project", "solid SnO₂ from the Materials Project"]}, "unpaired_electrons": {"+5": 0, "+3": 0, "+2": 1, "+1": null, "0": 1, "-1": 0}, "capture_of_a_carrier": {"charge_before": -1, "captures": "hole", "zero_phonon_line_eV": 2.98, "relaxation_energy_eV": 0.65, "mean_phonon_energy_meV": 52, "huang_rhys_factor": 12.4, "classical_barrier_to_nonradiative_capture_eV": 2.09, "emission_peak_if_radiative_eV": 2.33, "emission_width_at_300_K_eV": 0.5}}, "bader_charges": {"method": "Bader's partition of r²SCAN's density in our DFT code, on VASP's structures and spins, in units of e. They are usually much smaller than formal charges.", "by_the_cell's_charge": {"+5": {"atom_that_it_replaces": -1.3, "nearest_neighbours": [{"element": "O", "count": 3, "mean_charge": -1.27, "in_the_perfect_crystal": -1.31}]}, "+3": {"guest": 0.79, "atom_that_it_replaces": -1.3, "nearest_neighbours": [{"element": "O", "count": 2, "in_the_perfect_crystal": -1.3}]}, "+2": {"guest": 0.25, "atom_that_it_replaces": -1.3, "nearest_neighbours": [{"element": "O", "count": 1, "mean_charge": -1.21, "in_the_perfect_crystal": -1.3}]}, "+1": {"guest": -0.08, "atom_that_it_replaces": -1.3, "nearest_neighbours": [{"element": "Zn", "count": 2, "mean_charge": 1.2, "in_the_perfect_crystal": 1.35}, {"element": "O", "count": 1, "mean_charge": -1.21, "in_the_perfect_crystal": -1.3}]}, "0": {"guest": -0.56, "atom_that_it_replaces": -1.3, "nearest_neighbours": [{"element": "Zn", "count": 3, "mean_charge": 1.21, "in_the_perfect_crystal": 1.35}, {"element": "Sn", "count": 1, "mean_charge": 2.19, "in_the_perfect_crystal": 2.53}]}, "−1": {"guest": -0.84, "atom_that_it_replaces": -1.3, "nearest_neighbours": [{"element": "Zn", "count": 3, "mean_charge": 1.15, "in_the_perfect_crystal": 1.35}, {"element": "Sn", "count": 1, "mean_charge": 2.13, "in_the_perfect_crystal": 2.53}]}}}, "second_code": {"method": "Our DFT code repeated the stable states in r²SCAN as single points on VASP's structures and spins, with its own PAW files and its own energies of the elements. It then searched each for a lower electronic state, with the spin free and the atoms held. The structures, the band edges, any change in a larger supercell and any hydrogen-like estimate are taken from the first calculation, so those aren't checked.", "levels_above_valence_band": {"(+5/+3)": {"VASP_eV": 1.59, "dft_eV": 1.67, "difference_as_percent_of_the_gap": 2.4}, "(+3/+2)": {"dft_eV": 1.9, "difference_as_percent_of_the_gap": 2.2}, "(+2/+1)": {"VASP_eV": 2.05, "dft_eV": 2.1, "difference_as_percent_of_the_gap": 1.4}, "(+1/0)": {"VASP_eV": 2.14, "dft_eV": 2.19, "difference_as_percent_of_the_gap": 1.5}, "(0/−1)": {"VASP_eV": 2.98, "dft_eV": 3.0, "difference_as_percent_of_the_gap": 0.3}}, "formation_energy_from_the_elements_in_mid_gap": {"VASP_eV": 5.03, "dft_eV": 4.74, "difference_as_percent": -5.9}, "search_by_charge": {"+5": "It found no state more than 0.05 eV lower.", "+3": "It found no state more than 0.05 eV lower.", "+2": "It found no state more than 0.05 eV lower.", "+1": "It found no state more than 0.05 eV lower.", "0": "It found no state more than 0.05 eV lower.", "−1": "It found no state more than 0.05 eV lower."}}, "g0w0": {"method": "Our DFT code ran G₀W₀ from r²SCAN, without spin–orbit coupling, on the host's own cell, with a k-mesh of 3×3×2, and on the defect's closed shells, with the supercell's 112 sites and one k-point. A closed shell's quasiparticle gives the level with the atoms held, and our own code corrects that for the cell's size, taking its charge as a point. VASP's energy of the relaxation that follows is added where an electron leaves, and subtracted where one arrives. A level that takes several electrons at once is the mean of its steps. These levels weren't converged in the cell's size or checked against measurements, and a d or f level can depend strongly on the functional from which G₀W₀ starts.", "host's_gap_eV": 3.85, "levels": {"(+5/+3)": {"r²SCAN's_level_as_percent_of_HSE06's_gap": 48, "no_value_in_G₀W₀": "Some of the charge went to a band."}, "(+3/+2)": {"r²SCAN's_level_as_percent_of_HSE06's_gap": 56, "G₀W₀'s_level_above_its_valence_band_eV": 2.21, "as_percent_of_its_gap": 57, "steps": [{"from_charge": 3, "to_charge": 2, "G₀W₀'s_level_with_the_atoms_held_eV": 3.34, "change_in_a_larger_supercell_eV": 0.1}]}, "(+2/+1)": {"r²SCAN's_level_as_percent_of_HSE06's_gap": 63, "G₀W₀'s_level_above_its_valence_band_eV": 2.29, "as_percent_of_its_gap": 60, "steps": [{"from_charge": 1, "to_charge": 2, "G₀W₀'s_level_with_the_atoms_held_eV": 1.49, "r²SCAN's_relaxation_energy_eV": 0.76, "change_in_a_larger_supercell_eV": 0.04}]}, "(0/−1)": {"r²SCAN's_level_as_percent_of_HSE06's_gap": 91, "doubt": "Our DFT code warned of this quasiparticle, or it mixes several of r²SCAN's orbitals.", "G₀W₀'s_level_above_its_valence_band_eV": 3.33, "as_percent_of_its_gap": 87, "steps": [{"from_charge": -1, "to_charge": 0, "G₀W₀'s_level_with_the_atoms_held_eV": 2.79, "r²SCAN's_relaxation_energy_eV": 0.65, "change_in_a_larger_supercell_eV": -0.11}]}}}}, "HSE06": {"method": {"name": "HSE06 supercell at one k-point, with the atoms relaxed from where r²SCAN left them after a search in PBEsol, and corrected for its size, with r²SCAN's changes of energy in a larger supercell of 280 atoms", "program": "Our DFT code, after the semilocal runs in VASP 6.6.1, with our own scripts for the search, the relaxations and the size correction", "known_error": "As it's run here, 22 levels of single acceptors were 0.12 eV from measured ones on average, or 29% of their mean depth. It gave no value for 2 more, which may be the harder ones. The tests of the method as it's run here weren't blind: the calculation, and our rules for which values count, were refined after results on those cases had been seen, though nothing was fitted to them."}, "values": {"host_band_gap_eV": 3.31, "stable_charges": [7, 5, 3, 2, 1, 0, -1], "transition_levels": [{"charges": "+7/+5", "above_valence_band_eV": 0.08, "below_conduction_band_eV": 3.23}, {"charges": "+5/+3", "above_valence_band_eV": 1.74, "below_conduction_band_eV": 1.57}, {"charges": "+3/+2", "above_valence_band_eV": 2.0, "below_conduction_band_eV": 1.31}, {"charges": "+2/+1", "above_valence_band_eV": 2.02, "below_conduction_band_eV": 1.29}, {"charges": "+1/0", "above_valence_band_eV": 2.33, "below_conduction_band_eV": 0.98}, {"charges": "0/-1", "above_valence_band_eV": 2.91, "below_conduction_band_eV": 0.4}], "capture_of_a_carrier": {"charge_before": -1, "captures": "hole", "zero_phonon_line_eV": 2.91, "relaxation_energy_eV": 0.78, "mean_phonon_energy_meV": 54, "huang_rhys_factor": 14.5, "classical_barrier_to_nonradiative_capture_eV": 1.47, "emission_peak_if_radiative_eV": 2.13, "emission_width_at_300_K_eV": 0.54}}}, "DD-RSH-CAM": {"method": {"name": "DD-RSH-CAM supercell at one k-point, with the atoms relaxed from where r²SCAN left them after a search in PBEsol, and corrected for its size, with r²SCAN's changes of energy in a larger supercell of 280 atoms", "program": "Our DFT code, after the semilocal runs in VASP 6.6.1, with our own scripts for the search, the relaxations and the size correction", "known_error": "As it's run here, 20 levels of single acceptors were 0.53 eV from measured ones on average, or 122% of their mean depth, and mostly too deep. We count that as a miss. It gave no value for 4 more, which may be the harder ones. The tests of the method as it's run here weren't blind: the calculation, and our rules for which values count, were refined after results on those cases had been seen, though nothing was fitted to them."}, "values": {"host_band_gap_eV": 4.78, "stable_charges": [7, 5, 3, 1, 0, -1], "further_charges_may_be_stable": true, "transition_levels": [{"charges": "+7/+5", "above_valence_band_eV": 1.27, "below_conduction_band_eV": 3.51}, {"charges": "+5/+3", "above_valence_band_eV": 2.87, "below_conduction_band_eV": 1.91}, {"charges": "+3/+1", "above_valence_band_eV": 3.12, "below_conduction_band_eV": 1.66}, {"charges": "+1/0", "above_valence_band_eV": 3.36, "below_conduction_band_eV": 1.42}, {"charges": "0/-1", "above_valence_band_eV": 3.98, "below_conduction_band_eV": 0.8}], "capture_of_a_carrier": {"charge_before": -1, "captures": "hole", "zero_phonon_line_eV": 3.98, "relaxation_energy_eV": 0.82, "mean_phonon_energy_meV": 55, "huang_rhys_factor": 14.8, "classical_barrier_to_nonradiative_capture_eV": 3.05, "emission_peak_if_radiative_eV": 3.16, "emission_width_at_300_K_eV": 0.56}}}}, "formation_energy_from_the_elements_in_mid_gap": {"about": "The guest comes from its element at 0 K, and any atom that it replaces returns to its own, so no compound limits their chemical potentials. The Fermi level is in the middle of HSE06's gap, and each method has its own lowest charge there. The elements have r²SCAN's structures and magnetic orders in each method, but for weak moments and moves worth under 0.05 eV, and any change that r²SCAN found in a larger supercell is added in each. Unless it's noted otherwise, the r²SCAN and rev-vdW-DF2 values are VASP's, shifted by our DFT code's difference from it on single points in r²SCAN. The HSE06 value comes from the same code and supercells as its levels, with no dispersion forces. The rev-vdW-DF2 value comes from single points in VASP on r²SCAN's structures and spins, at each charge within 0.5 eV of the lowest in r²SCAN. HSE06's and rev-vdW-DF2's formation energies haven't been checked against measurements. The charge in mid-gap is +3 in r²SCAN, +5 in HSE06, +3 in rev-vdW-DF2. The shift of VASP's values is 0.30 eV downwards.", "r²SCAN": {"program": "VASP, shifted towards our DFT code", "charge": 3, "energy_eV": 4.74}, "HSE06": {"program": "our DFT code", "charge": 5, "energy_eV": 4.52, "by_charge_with_fermi_level_at_valence_band_top_eV": {"+7": -3.92, "+5": -3.76, "+3": -0.27, "+2": 1.73, "+1": 3.76, "0": 6.08, "−1": 8.99}}, "rev-vdW-DF2": {"program": "VASP, shifted towards our DFT code", "charge": 3, "energy_eV": 4.47}, "agreement": {"on_the_sign": "they agree", "spread_eV": 0.27, "spread_as_percent_of_the_mean_size": 6}}, "explaining_quantities": {"about": "These are for the first supercell, and the charges that came out stable, except those whose energy is only an estimate. Each functional relaxes from the last one's structure, and stops once it's predicted to gain under 8 meV more (16 in r²SCAN, after its first step), so distances may be a few hundredths of an Å off its own minimum, or still the last one's. One k-point can split bonds that should be equal, by as much as 6% for a soft centre in a narrow gap, and so a splitting of that size doesn't show a real distortion. A guest's move off its site may be false too. Orbitals are Kohn–Sham ones at the supercell's one k-point, which misses the band edges, and count from that functional's own valence-band top with no correction for the cell's charge, so they aren't transition levels. The nearest atoms needn't all be bonded.", "host_band_edges_on_r²SCAN's_structure_with_the_mean_potentials_aligned": {"r²SCAN": {"valence_band_top_eV": 0.0, "conduction_band_bottom_eV": 2.01}, "HSE06": {"valence_band_top_eV": -0.96, "conduction_band_bottom_eV": 2.31}}, "host_static_permittivity_in_r²SCAN_principal_values": [10.9, 10.9, 10.9], "r²SCAN": {"moments_and_shares": "within VASP's atomic spheres", "nearest_atoms_of_the_replaced_atom_Å": {"Zn": [1.97, 2.05, 2.11], "Sn": [2.03]}, "by_charge": {"+5": {"nearest_atoms_Å": {"O": [1.88, 2.51]}, "guest_off_its_site_Å": 2.04, "largest_move_of_a_host_atom_Å": 1.62, "the_cell's_moment_μB": 0, "highest_filled_orbital": {"eV": -0.06, "percent_on_the_guest": 0}, "lowest_empty_orbital": {"eV": 2.5, "percent_on_the_guest": 3}}, "+3": {"nearest_atoms_Å": {"O": [1.88], "Zn": [2.49, 2.51]}, "guest_off_its_site_Å": 1.2, "largest_move_of_a_host_atom_Å": 0.76, "the_cell's_moment_μB": 0, "highest_filled_orbital": {"eV": 1.01, "percent_on_the_guest": 27}, "lowest_empty_orbital": {"eV": 2.36, "percent_on_the_guest": 9}}, "+2": {"nearest_atoms_Å": {"O": [1.91], "Zn": [2.4, 2.5, 2.64]}, "guest_off_its_site_Å": 0.71, "largest_move_of_a_host_atom_Å": 0.83, "the_cell's_moment_μB": 1, "moment_on_the_guest_μB": 0.35, "highest_filled_orbital": {"eV": 0.77, "percent_on_the_guest": 26}, "lowest_empty_orbital": {"eV": 1.84, "percent_on_the_guest": 39}}, "+1": {"is_settled": false, "nearest_atoms_Å": {"O": [2.0], "Zn": [2.33, 2.35, 2.6]}, "guest_off_its_site_Å": 0.63, "largest_move_of_a_host_atom_Å": 0.7, "the_cell's_moment_μB": 0, "highest_filled_orbital": {"eV": 1.27, "percent_on_the_guest": 33}, "lowest_empty_orbital": {"eV": 2.73, "percent_on_the_guest": 10}}, "0": {"nearest_atoms_Å": {"Zn": [2.29, 2.39, 2.41], "Sn": [2.49]}, "guest_off_its_site_Å": 0.41, "largest_move_of_a_host_atom_Å": 0.61, "the_cell's_moment_μB": 1, "moment_on_the_guest_μB": 0.34, "highest_filled_orbital": {"eV": 1.3, "percent_on_the_guest": 31}, "lowest_empty_orbital": {"eV": 2.21, "percent_on_the_guest": 40}}, "-1": {"nearest_atoms_Å": {"Zn": [2.26, 2.31, 2.32], "Sn": [2.45]}, "guest_off_its_site_Å": 0.39, "largest_move_of_a_host_atom_Å": 0.52, "the_cell's_moment_μB": 0, "highest_filled_orbital": {"eV": 1.89, "percent_on_the_guest": 37}, "lowest_empty_orbital": {"eV": 2.92, "percent_on_the_guest": 2}}}}, "HSE06": {"moments_and_shares": "Hirshfeld's and Voronoi's, in our DFT code", "nearest_atoms_of_the_replaced_atom_Å": {"Zn": [1.98, 2.05, 2.11], "Sn": [2.03]}, "by_charge": {"+7": {"nearest_atoms_Å": {"O": [1.76, 1.86]}, "guest_off_its_site_Å": 2.52, "largest_move_of_a_host_atom_Å": 1.32, "the_cell's_moment_μB": 0, "highest_filled_orbital": {"eV": 0.02, "percent_on_the_guest": 0}, "lowest_empty_orbital": {"eV": 3.26, "percent_on_the_guest": 6}}, "+5": {"nearest_atoms_Å": {"O": [1.8, 2.56]}, "guest_off_its_site_Å": 2.07, "largest_move_of_a_host_atom_Å": 1.64, "the_cell's_moment_μB": 0, "highest_filled_orbital": {"eV": -0.05, "percent_on_the_guest": 0}, "lowest_empty_orbital": {"eV": 3.84, "percent_on_the_guest": 2}}, "+3": {"nearest_atoms_Å": {"Zn": [2.44, 2.49]}, "guest_off_its_site_Å": 1.2, "largest_move_of_a_host_atom_Å": 0.68, "the_cell's_moment_μB": 0, "highest_filled_orbital": {"eV": 1.56, "percent_on_the_guest": 35}, "lowest_empty_orbital": {"eV": 3.69, "percent_on_the_guest": 7}}, "+2": {"nearest_atoms_Å": {"O": [1.88], "Zn": [2.39, 2.52, 2.63]}, "guest_off_its_site_Å": 0.71, "largest_move_of_a_host_atom_Å": 0.82, "the_cell's_moment_μB": 1, "moment_on_the_guest_μB": 0.55, "highest_filled_orbital": {"eV": 1.22, "percent_on_the_guest": 34}, "lowest_empty_orbital": {"eV": 3.06, "percent_on_the_guest": 44}}, "+1": {"nearest_atoms_Å": {"O": [1.96], "Zn": [2.32, 2.35], "Sn": [2.62]}, "guest_off_its_site_Å": 0.65, "largest_move_of_a_host_atom_Å": 0.74, "the_cell's_moment_μB": 0, "highest_filled_orbital": {"percent_on_the_guest": 41}, "lowest_empty_orbital": {"eV": 4.05, "percent_on_the_guest": 4}}, "0": {"nearest_atoms_Å": {"Zn": [2.31, 2.4, 2.42], "Sn": [2.45]}, "guest_off_its_site_Å": 0.39, "largest_move_of_a_host_atom_Å": 0.62, "the_cell's_moment_μB": 1, "moment_on_the_guest_μB": 0.55, "highest_filled_orbital": {"percent_on_the_guest": 40}, "lowest_empty_orbital": {"eV": 3.41, "percent_on_the_guest": 46}}, "-1": {"nearest_atoms_Å": {"Zn": [2.28, 2.31, 2.32], "Sn": [2.41]}, "guest_off_its_site_Å": 0.35, "largest_move_of_a_host_atom_Å": 0.51, "the_cell's_moment_μB": 0, "highest_filled_orbital": {"eV": 2.37, "percent_on_the_guest": 44}, "lowest_empty_orbital": {"eV": 4.19, "percent_on_the_guest": 2}}}}, "DD-RSH-CAM": {"moments_and_shares": "Hirshfeld's and Voronoi's, in our DFT code", "nearest_atoms_of_the_replaced_atom_Å": {"Zn": [1.99, 2.05, 2.12], "Sn": [2.02]}, "by_charge": {"+7": {"nearest_atoms_Å": {"O": [1.74, 1.84]}, "guest_off_its_site_Å": 2.53, "largest_move_of_a_host_atom_Å": 1.31, "the_cell's_moment_μB": 0, "highest_filled_orbital": {"eV": 0.04, "percent_on_the_guest": 0}, "lowest_empty_orbital": {"eV": 4.8, "percent_on_the_guest": 5}}, "+5": {"nearest_atoms_Å": {"O": [1.78, 2.6]}, "guest_off_its_site_Å": 2.11, "largest_move_of_a_host_atom_Å": 1.65, "the_cell's_moment_μB": 0, "highest_filled_orbital": {"eV": 0.0, "percent_on_the_guest": 15}, "lowest_empty_orbital": {"eV": 5.34, "percent_on_the_guest": 2}}, "+3": {"nearest_atoms_Å": {"O": [1.84], "Zn": [2.45, 2.51]}, "largest_move_of_a_host_atom_Å": 0.7, "the_cell's_moment_μB": 0, "highest_filled_orbital": {"eV": 2.12, "percent_on_the_guest": 38}, "lowest_empty_orbital": {"eV": 5.21, "percent_on_the_guest": 6}}, "+1": {"nearest_atoms_Å": {"O": [1.93], "Zn": [2.34, 2.37, 2.62]}, "guest_off_its_site_Å": 0.66, "largest_move_of_a_host_atom_Å": 0.76, "the_cell's_moment_μB": 0, "highest_filled_orbital": {"eV": 2.39, "percent_on_the_guest": 45}, "lowest_empty_orbital": {"eV": 5.54, "percent_on_the_guest": 4}}, "0": {"nearest_atoms_Å": {"Zn": [2.33, 2.44, 2.46], "Sn": [2.47]}, "guest_off_its_site_Å": 0.4, "largest_move_of_a_host_atom_Å": 0.67, "the_cell's_moment_μB": 1, "moment_on_the_guest_μB": 0.58, "highest_filled_orbital": {"eV": 2.34, "percent_on_the_guest": 45}, "lowest_empty_orbital": {"eV": 4.95, "percent_on_the_guest": 47}}, "-1": {"nearest_atoms_Å": {"Zn": [2.28, 2.34, 2.34], "Sn": [2.43]}, "guest_off_its_site_Å": 0.36, "largest_move_of_a_host_atom_Å": 0.54, "the_cell's_moment_μB": 0, "highest_filled_orbital": {"eV": 2.99, "percent_on_the_guest": 48}, "lowest_empty_orbital": {"eV": 5.7, "percent_on_the_guest": 1}}}}}, "structure": {"host": {"relaxed_in": "r²SCAN", "relaxed_by": "our DFT code", "cell": {"a": 6.133, "c": 8.615}, "sites": [["Zn", "4a", 0, 0.225, 0], ["Zn", "4c", 0.2538, 0.2538, 0.375], ["Sn", "4b", 0.5, 0.2339, 0], ["O", "8d", 0.0103, 0.2554, 0.7561], ["O", "8d", 0.2574, 0.4776, 0.9901]], "starting_structure": "a calculated one from the Alexandria database"}, "defect_in_r²SCAN": {"supercell_vectors_Å": [[6.133, 6.133, -8.615], [6.133, -6.133, -8.615], [-6.133, 6.133, -8.615]], "the_16_nearest_atoms_from_the_guest_by_charge_Å": {"+5": [["O", -1.15, -1.38, -0.22], ["O", 0.35, 0.06, -1.78], ["O", -1.21, 1.4, -0.3], ["O", 1.98, -1.54, -0.11], ["Zn", -2.65, -0.02, 0.27], ["O", 2.07, 1.7, -0.09], ["Zn", 2.41, 0.06, -1.19], ["Zn", 0.49, -3.06, -0.24], ["Sn", -1.05, 1.61, -2.45], ["Zn", -1.01, -1.58, -2.51], ["Zn", 2.01, -1.61, 2.01], ["Sn", 2.05, 1.72, 1.98], ["Zn", 0.48, 3.35, -0.23], ["O", -2.46, 0.05, -2.49], ["O", 0.48, 2.95, 1.82], ["O", 0.53, -3.0, 1.84]], "+3": [["O", -0.81, -0.38, 1.64], ["O", 0.48, -1.81, -0.15], ["Zn", -1.62, 0.95, -1.63], ["Zn", 2.45, -0.51, -0.05], ["Zn", 0.81, 0.91, 2.38], ["Zn", -1.21, -2.34, 0.95], ["O", -1.07, -0.67, -2.53], ["O", -2.76, 1.07, -0.04], ["O", 2.24, -0.46, 2.03], ["O", 2.13, -0.58, -2.12], ["Zn", 0.57, -1.9, -2.37], ["Sn", 2.06, 2.52, -0.05], ["O", -0.92, 2.32, 2.12], ["Sn", -2.49, 0.94, 2.01], ["O", -2.68, -2.11, -0.26], ["O", -1.06, 2.64, -2.37]], "+2": [["O", -0.8, -0.76, 1.56], ["Zn", -1.74, 0.42, -1.6], ["Zn", 2.17, -1.23, 0.06], ["Zn", 0.76, 0.3, 2.51], ["Sn", 1.94, 1.96, 0.06], ["O", 0.6, -2.69, -0.12], ["O", -2.87, 0.5, 0.0], ["O", -1.15, -1.24, -2.42], ["O", -1.03, 1.85, 2.21], ["Zn", -1.06, -2.81, 0.91], ["O", 2.06, -1.16, -2.09], ["O", 2.15, -1.05, 2.12], ["Sn", -2.54, 0.42, 2.05], ["O", -1.15, 2.1, -2.32], ["Zn", 0.49, -2.47, -2.2], ["O", 0.53, 3.43, -0.06]], "+1, not settled": [["O", -0.95, -0.74, 1.6], ["Zn", -1.73, 0.48, -1.48], ["Zn", 1.99, -1.25, 0.09], ["Zn", 0.63, 0.3, 2.5], ["Sn", 1.71, 1.95, 0.07], ["O", 0.43, -2.84, -0.15], ["O", -1.29, -1.19, -2.4], ["O", -3.03, 0.51, -0.01], ["O", 1.94, -1.17, -2.15], ["Zn", -1.19, -2.76, 0.92], ["O", -1.18, 1.89, 2.23], ["O", 2.05, -1.05, 2.19], ["Zn", 0.34, -2.44, -2.16], ["O", 3.3, 0.46, 0.09], ["Sn", -2.65, 0.43, 2.03], ["O", -1.29, 2.15, -2.33]], "0": [["Zn", -1.79, 0.22, -1.41], ["Zn", 1.89, -1.46, 0.13], ["Zn", 0.39, -0.12, 2.38], ["Sn", 1.74, 1.78, 0.04], ["O", -1.34, -1.34, 2.31], ["O", 0.35, -2.97, -0.03], ["O", -1.33, 1.6, 2.25], ["O", -1.38, -1.45, -2.32], ["O", -3.09, 0.22, 0.08], ["O", 1.85, -1.41, -2.07], ["O", 1.97, -1.33, 2.22], ["O", 3.26, 0.22, 0.14], ["O", 1.91, 1.58, 2.14], ["O", -1.37, 1.91, -2.29], ["O", 0.34, 3.31, -0.04], ["Zn", -1.29, -2.9, 1.09]], "-1": [["Zn", -1.74, 0.25, -1.42], ["Zn", 1.84, -1.41, 0.01], ["Zn", 0.36, -0.1, 2.29], ["Sn", 1.7, 1.76, -0.01], ["O", 0.29, -3.0, -0.12], ["O", -1.43, -1.39, 2.29], ["O", -1.42, -1.42, -2.39], ["O", -3.12, 0.23, 0.01], ["O", -1.45, 1.68, 2.23], ["O", 1.97, -1.33, 2.16], ["O", 1.86, -1.42, -2.23], ["O", 1.96, 1.63, 2.09], ["O", 3.29, 0.25, 0.08], ["Zn", -1.31, -2.89, 1.02], ["O", -1.39, 1.92, -2.35], ["O", 0.32, 3.33, -0.11]]}}}, "notes": {"on all the methods": ["Charges from +7 to −1 were calculated, in a supercell of 112 atoms whose images lie 12.2 Å apart. There, at one mean-value k-point, away from Γ, VASP relaxed 294 defect structures with PBEsol, and then, with r²SCAN, the best at each charge that the defect held. A relaxation stops, often at its first step in the second functional, once it is predicted to gain under 4 meV more in the first or 8 meV in the second (16 after its first step), and that gain is counted. One that runs out of steps may have up to 50 meV left. The size correction (after Kumagai and Oba) uses a static permittivity of 10.9. Of the structures in PBEsol, 88 began from random distortions on the reported site, at charges of +7, +5, +4, +3, +2, +1, 0 and −1, and twelve of these came to no usable end. Where PBEsol left other forms near the best there, the lowest few were relaxed in r²SCAN too. Last, 17 in PBEsol began from the best structure of a nearby charge. That stage found no clearly lower state that is counted. Since the first supercell's size can decide between close structures, three more of them, at charges of +5 and +1, were relaxed in r²SCAN in a larger one too. No clearly lower state came of that. Each of two sites of O had its own search through the charges. The numbers here are for the site O1, on which the defect costs least in r²SCAN, to within 0.05 eV, at a charge of 0.", "The levels on the other site are only for information, and are from r²SCAN's energies in the first supercell, counted from HSE06's valence-band top. On O2 it costs 0.56 eV more in mid-gap, and has (+7/+5) unsettled at 0.36 eV; (+5/+1) at 1.68 eV; (+1/0) at 2.33 eV; (0/−1) at 2.81 eV. So a lower state on another site may have been missed.", "Only the nearest neighbours are listed, so longer bonds may be left out.", "An element's sites are numbered in the order in which the structure lists them.", "Every value leaves out spin–orbit coupling, which in r²SCAN hardly changes the host's gap.", "The host was relaxed with its symmetry kept. On a coarser k-mesh that both codes took, VASP's gap with the supercell's PAW files differs from our DFT code's in HSE06 by −0.052 eV (−1.6%), and in DD-RSH-CAM by −0.070 eV (−1.5%). The conduction-band bottom is set by our DFT code's gap, so depths below it from VASP's cells would change by as much against VASP's own.", "DD-RSH-CAM's share of exact exchange comes from the electronic permittivity in r²SCAN, and wasn't made self-consistent. Fitted to the screening in the random-phase approximation on r²SCAN's bands, its inverse range is 1.46 Å⁻¹.", "The search can still miss a lower structure. In 91 settled defects of a random sample, twelve further random starting structures at each charge that they held lowered the least energy at some Fermi level by over 0.1 eV in 11, in r²SCAN's first supercell. The median of those falls was 0.4 eV (17% of the gap), and the largest 1.9 eV. Counting unstable charges too, 27 of 424 states fell by over 0.1 eV. This record's values include no such further random structures.", "To scale any error here, 0.1 eV is 3.1% of this crystal's gap in HSE06. The tests and other runs of ours that the methods' notes cite mostly used earlier builds of the programs."], "on r²SCAN": ["Aligned by the mean electrostatic potential, HSE06's valence-band top lies 0.96 eV below r²SCAN's, and its conduction-band bottom 0.30 eV above r²SCAN's, whose gap is 2.01 eV with the supercell's settings. Unless it is said below, a deep level stays put while those edges move, so its depth changes by that edge's shift.", "With r²SCAN, VASP also relaxed the states that are stable or nearly so in a larger supercell, of 280 atoms whose images lie 16.2 Å apart, and corrected them likewise. That changed their energies by +0.19 eV at +7, +0.20 eV at +5, +0.26 eV at +4, −0.13 eV at +3, −0.03 eV at +2, +0.01 eV at +1, −0.09 eV at 0 and −0.20 eV at −1. The results include those changes, while the structures and the relaxation that follows a capture are the first cell's. Any other charge takes the change of the nearest one that was repeated. Counting from the valence-band top, the first cell alone gave (+5/+2) at 1.74 eV; (+2/+1) at 2.01 eV; (+1/0) at 2.24 eV; (0/−1) at 3.10 eV. A still larger cell might move (+5/+3), (+3/+2), (0/−1) and the formation energy by up to as much again, either way.", "The level (+5/+3) takes more than one electron at once (negative U), and there the charge +4 lies 0.41 eV higher.", "At a charge of −1, it has 3 Zn at 2.26 to 2.32 Å and 1 Sn at 2.45 Å, where O had 3 Zn at 1.97 to 2.11 Å and 1 Sn at 2.03 Å, and lies 0.4 Å off the site. At a charge of 0, with one unpaired electron and 49% of the atoms' spin on one As, it has 3 Zn at 2.29 to 2.41 Å and 1 Sn at 2.49 Å, where O had 3 Zn at 1.97 to 2.11 Å and 1 Sn at 2.03 Å, and lies 0.4 Å off the site. At a charge of +1, it has 1 O at 2.00 Å and 2 Zn at 2.34 Å, where O had 3 Zn at 1.97 to 2.11 Å and 1 Sn at 2.03 Å (of which 1 Zn is now 2.60 Å away and 1 Sn is now 2.60 Å away), and lies 0.6 Å off the site, and one O atom has moved 0.7 Å towards the defect's site. At a charge of +2, with one unpaired electron and 50% of the atoms' spin on one As, it has 1 O at 1.91 Å, where O had 3 Zn at 1.97 to 2.11 Å and 1 Sn at 2.03 Å (of which 3 Zn are now 2.40 to 2.64 Å away and 1 Sn is now 2.76 Å away), and lies 0.7 Å off the site, and one Zn atom has moved 0.8 Å away from the defect's site. At a charge of +3, it has 2 O at 1.88 Å, where O had 3 Zn at 1.97 to 2.11 Å and 1 Sn at 2.03 Å (of which 3 Zn are now 2.49 to 2.67 Å away and 1 Sn is now 3.26 Å away), and lies 1.2 Å off the site, and one Zn atom has moved 0.8 Å away from the defect's site.", "These energies put the crystal 7 meV per atom above its competing phases of other formulas, which is within the functional's error, so it is taken as level with them, which narrows the chemical potentials' range or fixes them.", "At a charge of −1 the defect can capture a hole from the valence-band top, which frees 2.98 eV. The atoms then move, by 1.8 amu^½ Å in mass-weighted distance, and give 0.65 eV to phonons, so the emission peaks at 2.33 eV. Of that relaxation, 0.28 eV is the correction for the cell's size, mostly for the ions' polarisation beyond it. The motion and its forces are only those within the cell. By the forces that set off that motion, the phonons' mean energy is 52 meV, and so the Huang–Rhys factor is 12. That makes the band 0.44 eV wide at half its height in the cold, and 0.50 eV at 300 K. The two states' parabolas cross 2.1 eV up, which is the classical barrier to capture without light. Any error in HSE06's gap passes into these energies. Stiff modes rule the phonons' mean energy, so the Huang–Rhys factor is a lower bound. The hole is taken from its band's edge, though by this method it first traps itself in this crystal, by 0.42 eV, which would lower the zero-phonon line by as much. In our tests of an earlier version of this method in GaN, emission peaks were 0.15 to 0.9 eV too low, or 4 to 26% of its gap.", "The spin isn't settled, since in the first supercell, with two unpaired electrons the charge of +1 lies only about 0.02 eV higher than with none. At a charge of +5 the correction for the cell's size is 3.8 eV. It takes the charge as a point, and hasn't been tested here at so high a charge, so what rests on that state is less sure than usual.", "O₂ is taken as no richer than at 1000 K and 1 bar, and all else is at 0 K. With the Fermi level less than 1.19 eV above the valence-band top its energy is below zero, so it would form until it had pushed the Fermi level back.", "The size correction reaches 7.0 eV in the first supercell, so the energy at a charge of +7, +6, +5, +4 and +3 is less sure. The level (0/−1) lies inside r²SCAN's own conduction band, and would leave the gap if it moved with that edge to HSE06's. The charges +2 and +1 are stable by 0.11 eV at most, which is within this method's error, so they may not all be stable. Its structure at a charge of +5 isn't described here, and may differ by bonds that are broken or made. HSE06 often makes so wide a gap too narrow, by a few tenths of an eV or, in the widest, by over 2 eV, so levels may lie further from one edge or both than is given, and one just inside the true gap may be missed. The edges' error also passes into the formation energies of charged states, and of those with a shallow or localised carrier.", "The chemical potentials rest on energies at 0 K in r²SCAN, by our DFT code, of the elements, the host and any competing phases, each relaxed within its symmetry and searched for lower magnetic states in small cells. Those phases were picked from lists of known and predicted crystals by earlier calculations and learned potentials' estimates, so one may have been missed. Unmeasured cells that seem to be only the host with a little of the guest weren't counted.", "No stable state was found at +7, but the search can miss the new bonds by which this As would give up its last two electrons. So a level may be missing, and the formation energy too high."], "on HSE06": ["Our DFT code then relaxed the perfect cell and ten of the defect's structures in HSE06, on the same lattice. The perfect cell's atoms moved by up to 0.02 Å, which gained 0.13 eV, and the defect's structures were given the same moves beforehand. The valence-band top and the gap of 3.31 eV are HSE06's by our DFT code for the crystal's own cell, whose atoms were relaxed likewise, but on a k-mesh and with its symmetry kept. That widened the gap by 0.04 eV.", "At each structure's end our DFT code searched for a lower electronic state, with the net spin free. The atoms were held in that search, so it can miss a state that is lower only once they have moved. For the states that count it found none more than 0.03 eV lower.", "With r²SCAN, VASP also relaxed the states that are stable or nearly so in a larger supercell, of 280 atoms whose images lie 16.2 Å apart, and corrected them likewise. That changed their energies by +0.19 eV at +7, +0.20 eV at +5, +0.26 eV at +4, −0.13 eV at +3, −0.03 eV at +2, +0.01 eV at +1, −0.09 eV at 0 and −0.20 eV at −1. HSE06 wasn't run in that cell, and its energies at those charges are given the same changes. A still larger cell might move a level by up to as much again, either way. Any other charge takes the change of the nearest one that was repeated.", "As the Fermi level rises through the gap, the defect's charge goes from +7 to +5, then +3, then +2, then +1, then 0, then −1. (+7/+5) lies 0.08 eV above the valence-band top and 3.23 eV below the conduction-band bottom. It takes more than one electron at once (negative U), and there the charge +6 lies 0.80 eV higher. (+5/+3) lies 1.74 eV above the valence-band top and 1.57 eV below the conduction-band bottom. It takes more than one electron at once (negative U), and there the charge +4 lies 0.42 eV higher. (+3/+2) lies 2.00 eV above the valence-band top and 1.31 eV below the conduction-band bottom. (+2/+1) lies 2.02 eV above the valence-band top and 1.29 eV below the conduction-band bottom. (+1/0) lies 2.33 eV above the valence-band top and 0.98 eV below the conduction-band bottom. (0/−1) lies 2.91 eV above the valence-band top and 0.40 eV below the conduction-band bottom.", "At a charge of −1, it has 3 Zn at 2.28 to 2.32 Å and 1 Sn at 2.41 Å, where O had 3 Zn at 1.98 to 2.12 Å and 1 Sn at 2.03 Å, and lies 0.4 Å off the site. At a charge of 0, with one unpaired electron and 55% of the atoms' spin on one As, it has 3 Zn at 2.31 to 2.42 Å and 1 Sn at 2.45 Å, where O had 3 Zn at 1.98 to 2.12 Å and 1 Sn at 2.03 Å, and lies 0.4 Å off the site. At a charge of +1, it has 1 O at 1.96 Å and 2 Zn at 2.32 to 2.35 Å, where O had 3 Zn at 1.98 to 2.12 Å and 1 Sn at 2.03 Å (of which 1 Zn is now 2.62 Å away and 1 Sn is now 2.62 Å away), and lies 0.6 Å off the site, and one O atom has moved 0.7 Å towards the defect's site. At a charge of +2, with one unpaired electron and 55% of the atoms' spin on one As, it has 1 O at 1.88 Å, where O had 3 Zn at 1.98 to 2.12 Å and 1 Sn at 2.03 Å (of which 3 Zn are now 2.39 to 2.63 Å away and 1 Sn is now 2.74 Å away), and lies 0.7 Å off the site, and one Zn atom has moved 0.8 Å away from the defect's site. At a charge of +3, it has 2 O at 1.86 Å, where O had 3 Zn at 1.98 to 2.12 Å and 1 Sn at 2.03 Å (of which 3 Zn are now 2.44 to 2.66 Å away and 1 Sn is now 3.31 Å away), and lies 1.2 Å off the site.", "The defect's own relaxation in HSE06 gained 0.08 eV at +7, 0.09 eV at +6, 0.06 eV at +5, 0.06 eV at +4, 0.06 eV at +3, 0.05 eV at +2, 0.05 eV at +1, 0.02 eV at 0 and 0.02 eV at −1.", "At a charge of −1 the defect can capture a hole from the valence-band top, which frees 2.91 eV. The atoms then move, by 1.9 amu^½ Å in mass-weighted distance, and give 0.78 eV to phonons, so the emission peaks at 2.13 eV. Of that relaxation, 0.29 eV is the correction for the cell's size, mostly for the ions' polarisation beyond it. The motion and its forces are only those within the cell. By the forces that set off that motion, the phonons' mean energy is 54 meV, and so the Huang–Rhys factor is 14. That makes the band 0.48 eV wide at half its height in the cold, and 0.54 eV at 300 K. The two states' parabolas cross 1.5 eV up, which is the classical barrier to capture without light. Any error in HSE06's gap passes into these energies. Stiff modes rule the phonons' mean energy, so the Huang–Rhys factor is a lower bound. This hybrid's light, as it's calculated here, wasn't checked against measurement.", "That near the valence-band top, and at so high a charge, (+7/+5) may not lie in the gap at all, given the error of the correction for the cell's size. At a charge of +7 the correction for the cell's size is 6.1 eV. It takes the charge as a point, and hasn't been tested here at so high a charge, so what rests on that state is less sure than usual.", "The charge +2 is stable by only 0.01 eV, which is within this method's error, so it may not be stable at all. In the study in r²SCAN, the last hole at a charge of +7 is bound hardly more deeply, if at all, than one that traps itself in the perfect crystal, which gains 0.42 eV with its self-interaction avoided. So it may belong or pass to the host, and that charge may not be stable. HSE06 often makes so wide a gap too narrow, by a few tenths of an eV or, in the widest, by over 2 eV, so levels may lie further from one edge or both than is given, and one just inside the true gap may be missed."], "on DD-RSH-CAM": ["Our DFT code then relaxed the perfect cell and ten of the defect's structures in DD-RSH-CAM, on the same lattice. The perfect cell's atoms moved by up to 0.04 Å, which gained 0.55 eV, and the defect's structures were given the same moves beforehand. The valence-band top and the gap of 4.78 eV are DD-RSH-CAM's by our DFT code for the crystal's own cell, whose atoms were relaxed likewise, but on a k-mesh and with its symmetry kept. That widened the gap by 0.08 eV. DD-RSH-CAM's share of exact exchange falls from 100% at short range to 24% at long range, which is the inverse of the crystal's electronic permittivity, and is half way between at 0.3 Å.", "At each structure's end our DFT code searched for a lower electronic state, with the net spin free. The atoms were held in that search, so it can miss a state that is lower only once they have moved. For the states that count it found none more than 0.03 eV lower.", "With r²SCAN, VASP also relaxed the states that are stable or nearly so in a larger supercell, of 280 atoms whose images lie 16.2 Å apart, and corrected them likewise. That changed their energies by +0.19 eV at +7, +0.20 eV at +5, +0.26 eV at +4, −0.13 eV at +3, −0.03 eV at +2, +0.01 eV at +1, −0.09 eV at 0 and −0.20 eV at −1. DD-RSH-CAM wasn't run in that cell, and its energies at those charges are given the same changes. A still larger cell might move a level by up to as much again, either way. Any other charge takes the change of the nearest one that was repeated.", "As the Fermi level rises through the gap, the defect's charge goes from +7 to +5, then +3, then +1, then 0, then −1. (+7/+5) lies 1.27 eV above the valence-band top and 3.51 eV below the conduction-band bottom. It takes more than one electron at once (negative U), and there the charge +6 lies 0.82 eV higher. (+5/+3) lies 2.87 eV above the valence-band top and 1.91 eV below the conduction-band bottom. It takes more than one electron at once (negative U), and there the charge +4 lies 0.40 eV higher. (+3/+1) lies 3.12 eV above the valence-band top and 1.66 eV below the conduction-band bottom. It takes more than one electron at once, but there the charge +2 lies 0.00 eV higher, so near that a negative U isn't shown. (+1/0) lies 3.36 eV above the valence-band top and 1.42 eV below the conduction-band bottom. (0/−1) lies 3.98 eV above the valence-band top and 0.80 eV below the conduction-band bottom.", "That puts (+5/+3) 1.68 eV, (+3/+2) 1.44 eV, (+2/+1) 1.22 eV, (+1/0) 1.13 eV and (0/−1) 0.29 eV below HSE06's conduction-band bottom.", "At a charge of −1, it has 3 Zn at 2.28 to 2.34 Å and 1 Sn at 2.43 Å, where O had 3 Zn at 1.99 to 2.12 Å and 1 Sn at 2.01 Å, and lies 0.4 Å off the site. At a charge of 0, with one unpaired electron and 58% of the atoms' spin on one As, it has 3 Zn at 2.33 to 2.46 Å and 1 Sn at 2.47 Å, where O had 3 Zn at 1.99 to 2.12 Å and 1 Sn at 2.01 Å, and lies 0.4 Å off the site. At a charge of +1, it has 1 O at 1.93 Å and 1 Zn at 2.34 Å, where O had 3 Zn at 1.99 to 2.12 Å and 1 Sn at 2.01 Å (of which 2 Zn are now 2.37 to 2.62 Å away and 1 Sn is now 2.64 Å away), and lies 0.7 Å off the site, and one O atom has moved 0.8 Å towards the defect's site. At a charge of +3, it has 2 O at 1.84 Å, where O had 3 Zn at 1.99 to 2.12 Å and 1 Sn at 2.01 Å (of which 3 Zn are now 2.45 to 2.66 Å away and 1 Sn is now 3.36 Å away), and lies 1.2 Å off the site, and one Zn atom has moved 0.7 Å away from the defect's site.", "The defect's own relaxation in DD-RSH-CAM gained 0.31 eV at +7, 0.34 eV at +6, 0.23 eV at +5, 0.24 eV at +4, 0.15 eV at +3, 0.11 eV at +2, 0.10 eV at +1, 0.04 eV at 0 and 0.03 eV at −1.", "At a charge of −1 the defect can capture a hole from the valence-band top, which frees 3.98 eV. The atoms then move, by 2.0 amu^½ Å in mass-weighted distance, and give 0.82 eV to phonons, so the emission peaks at 3.16 eV. Of that relaxation, 0.30 eV is the correction for the cell's size, mostly for the ions' polarisation beyond it. The motion and its forces are only those within the cell. By the forces that set off that motion, the phonons' mean energy is 55 meV, and so the Huang–Rhys factor is 15. That makes the band 0.50 eV wide at half its height in the cold, and 0.56 eV at 300 K. The two states' parabolas cross 3.0 eV up, which is the classical barrier to capture without light. Any error in DD-RSH-CAM's gap passes into these energies. Stiff modes rule the phonons' mean energy, so the Huang–Rhys factor is a lower bound. This hybrid's light, as it's calculated here, wasn't checked against measurement.", "At a charge of +7 the correction for the cell's size is 6.2 eV. It takes the charge as a point, and hasn't been tested here at so high a charge, so what rests on that state is less sure than usual.", "In the study in r²SCAN, the last hole at a charge of +7 is bound hardly more deeply, if at all, than one that traps itself in the perfect crystal, which gains 0.42 eV with its self-interaction avoided. So it may belong or pass to the host, and that charge may not be stable. In our tests on oxides of Zn, Cd or main-group metals, DD-RSH-CAM's gap was usually wider than the measured one, in nine of them by 0.7 eV on average. So this gap may be too wide, and levels may lie nearer one edge or both than is given.", "At a charge of +5 it has moved so far that it is really an interstitial beside a vacancy."]}, "run_times": ["HSE06 single point, with a search for lower states, in our DFT code (112 atoms): 18 s on one H100.", "HSE06 relaxation, with a search for lower states, in our DFT code (112 atoms): 21 s on one H200.", "HSE06 band edges of the host in our DFT code (28 atoms): 30 s on 16 vCPUs (AMD EPYC).", "HSE06 relaxation of the host's own cell in our DFT code (28 atoms): 87 s on 8 vCPUs (AMD EPYC).", "HSE06 band edges of the host in our DFT code (28 atoms): 61 s on 8 vCPUs (AMD EPYC).", "HSE06 relaxation, with a search for lower states, in our DFT code, 10 runs (112 atoms): 575 to 3,476 s each on 16 vCPUs (AMD EPYC, Intel Xeon).", "DD-RSH-CAM single point, with a search for lower states, in our DFT code, 2 runs (112 atoms): 419 to 830 s each on 16 vCPUs (AMD EPYC).", "DD-RSH-CAM relaxation, with a search for lower states, in our DFT code, 11 runs (112 atoms): 544 to 9,066 s each on 16 vCPUs (AMD EPYC, Intel Xeon).", "DD-RSH-CAM band edges of the host in our DFT code (28 atoms): 41 s on 16 vCPUs (AMD EPYC).", "DD-RSH-CAM relaxation of the host's own cell in our DFT code (28 atoms): 169 s on 8 vCPUs (Intel Xeon).", "DD-RSH-CAM band edges of the host in our DFT code (28 atoms): 123 s on 8 vCPUs (AMD EPYC).", "HSE06 single point, with a search for lower states, in our DFT code (112 atoms): 546 s on 16 vCPUs (Intel Xeon).", "HSE06 single point of a reference in our DFT code, 2 runs (2 atoms): 10 to 57 s each on 8 vCPUs (AMD EPYC).", "r²SCAN single point, with a search for lower states, in our DFT code, 7 runs (112 atoms): 63 to 82 s each on 16 vCPUs (AMD EPYC, Intel Xeon).", "r²SCAN single point of a reference in our DFT code, 2 runs (2 atoms): 6 to 9 s each on 8 vCPUs (AMD EPYC).", "G₀W₀ of the host in our DFT code (28 atoms): 31 s on 16 vCPUs (AMD EPYC).", "G₀W₀ of a doped supercell in our DFT code, 4 runs (112 atoms): 130 to 154 s each on 16 vCPUs (AMD EPYC, Intel Xeon)."]}